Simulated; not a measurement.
{"formula": "YbYAl6(BO3)8", "space_group": "R32", "property": "refractive index and optical absorption", "method": {"name": "r²SCAN by independent particles, moved to HSE06's gap, without excitons, local fields, phonons or spin–orbit coupling", "program": "dft", "known_error": "We have no test on compounds of ytterbium, and in our tests on 54 other crystals with direct gaps over 1.2 eV, it missed the refractive index measured below the gap by 3% on average."}, "notes": ["Spin–orbit coupling, which is left out, splits a partly filled f shell, and may change the gap and this spectrum markedly.", "The onsets share the error of HSE06's gap. We have no test on such magnets, and in our tests on 44 magnetic insulators of 3d metals HSE06 missed the measured gap by 0.7 eV on average.", "Coordinates of k are in the reciprocal axes of the conventional cell.", "The remaining notes are on the crystal's structure and ground state.", "r²SCAN binds trivalent Yb too weakly, by about 0.6 eV for each Yb atom beyond its usual error, and divalent YbCl₂ by 0.4, in our tests against measurement. It also puts Yb's filled 4f levels too high, which narrows the gap of a compound of divalent Yb or closes it.", "Beside the open 4f shell of trivalent Ce, Eu or Yb, the gap in r²SCAN usually opens at the 4f levels, and was 4 to 8 times too narrow in our tests on five oxides.", "r²SCAN can choose the wrong magnetic order, or give one to a crystal that really has none."], "caution": "Some of these results are doubtful; see the notes after them.", "values": {"refractive_index_at_long_wavelengths": 1.66, "electronic_permittivity": 2.74, "refractive_index_at_589_nm": 1.67, "refractive_index_at_589_nm_by_polarisation": {"across c": 1.69, "along c": 1.62}, "birefringence_at_long_wavelengths": 0.063, "birefringence_at_589_nm": 0.068, "abbe_number": 71, "onset_of_direct_absorption_at_1_per_μm_eV": 3.99, "onset_above_band_gap_eV": 0.01, "onset_of_direct_absorption_at_10_per_μm_eV": 4.01, "direct_absorption_at_589_nm_per_μm": 0, "efficiency_of_an_ideal_solar_cell_0.5_μm_thick_by_direct_absorption_percent": 0.0}, "structure": {"cell": {"a": 9.277, "c": 14.421}, "sites": [["Yb", "3a", 0, 0, 0], ["Y", "3b", 0, 0, 0.5], ["Al", "9d", 0.5556, 0, 0], ["Al", "9e", 0.5559, 0, 0.5], ["B", "6c", 0, 0, 0.2499], ["B", "18f", 0.0009, 0.4437, 0.7497], ["O", "18f", 0.0006, 0.5919, 0.2498], ["O", "18f", -0.0005, 0.851, 0.2501], ["O", "18f", 0.033, 0.218, 0.4061], ["O", "18f", 0.0331, 0.2152, 0.9066]], "relaxed_in": "r²SCAN", "starting_structure": "a calculated one from the Alexandria database"}, "ground_state": {"method": "r²SCAN", "program": "dft", "energy_above_hull_meV_per_atom": 0, "magnetic_order": "ferromagnetic", "kind_of_order_is_decided_in_this_method": false}, "notes_on_the_results": {"notes": ["The shift to HSE06's gap, of 3.53 eV, is probably set by d or f levels. It would then be false for the other transitions, and this spectrum far from the real one.", "Every transition is moved up by 3.53 eV, which makes the least direct gap 3.99 eV, as in HSE06. That is also its band gap, to within 0.02 eV. The calculated cell is nearly 2 copies of a smaller one, whose bands it folds together, so the least direct gap here may be an indirect gap of that smaller cell.", "The transition across r²SCAN's least direct gap, at the zone-boundary point k = (0, 0.5, 1) in this cell's folded zone, is forbidden or nearly so: its Kane energy 2|p|²/m is under 0.01 eV. No transition at that point up to 3.0 eV higher has a mean Kane energy of 1 eV. But absorption is strong just above that gap, so the transition across the least direct gap doesn't describe the edge.", "The shift exceeds the gap that it corrects, so the strength of the absorption near the edge is uncertain. Where that absorption is strong, the index is uncertain too, even at long wavelengths. In a magnet one shift for all transitions is crude, and those within an ion's own shell, which colour many such crystals, are missing. Its magnetic order, with its orbitals, has less symmetry than the given structure, and so adds to any difference between polarisations. Domains, or warmth, would average that part out. r²SCAN misplaces the f levels of Yb, so the transitions from or to them are unreliable.", "The order of its spins splits polarisations that the given structure makes alike, so the spread of the onsets is unsure, and the birefringence may owe something to that order.", "The remaining notes are on the crystal's structure and ground state.", "The magnetic order is undecided, since the lowest states are too close to rank with confidence. The spins lie 7.2 Å or more apart and hardly couple, so they would be paramagnetic at all but the lowest temperatures.", "A distortion to a lower symmetry shifts atoms by up to 0.03 Å, which is averaged out in the structure that is given."]}, "run_times": {"this_property": ["HSE06 single point with band energies (40 atoms, 3×3×3 k-mesh, bands at 5 k-points, spin-polarised): 30 min on 16 vCPUs (Intel Xeon).", "r²SCAN single point with independent-particle optics, 2 runs (40 atoms, 120 k-points, spin-polarised): 4.3 min (1 k-point for the optics, 54 empty bands) and 31 min (102 empty bands, k·p interpolation between the k-points) on 16 vCPUs (Intel Xeon).", "Together these used 17 vCPU-hours."]}}